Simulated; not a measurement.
{"formula": "Co2B", "space_group": "I4/mcm", "property": "relaxed structure and ground state", "method": {"name": "RPBE", "program": "dft", "in_general": "The crystal is relaxed with density functional theory in a plane-wave PAW code, using RPBE, a GGA functional, with spin. DFT starts from a learned potential's guess (PET-MAD or PET-OMat) where that lies near the starting structure, and from the starting structure too where the guess goes far. A few collinear magnetic orders are tried wherever a moment survives, and the relaxation keeps the starting symmetry unless such an order lowers it. All this is at 0 K, for perfectly ordered crystals, without zero-point energy, spin–orbit coupling, a Hubbard U or long-range dispersion forces."}, "values": {"volume_Å3_per_atom": 8.93, "density_g_per_cm3": 7.98, "formation_energy_eV_per_atom": -0.221, "band_gap_eV": 0.0, "magnetic_order": "ferromagnetic", "net_spin_moment_μB_per_formula_unit": 2.25, "largest_atomic_spin_moment_μB": 1.17}, "structure": {"cell": {"a": 4.986, "c": 4.31}, "sites": [["Co", "8h", 0.1693, 0.6693, 0], ["B", "4a", 0, 0, 0.25]], "relaxed_in": "RPBE", "starting_structure": "a measured one from the Crystallography Open Database", "before_relaxation": {"space_group": "I4/mcm", "cell": {"a": 5.016, "c": 4.22}, "sites": [["Co", "8h", 0.1663, 0.6663, 0], ["B", "4a", 0, 0, 0.25]]}}, "measured": ["Measured at an unlisted temperature: a = 5.016 Å and c = 4.220 Å (Anisotropy in single-crystal refractory compounds, Proceedings of an international symposium 1, 3, 1968; COD 1511063). The relaxed volume is 0.9% larger. In the measured cell, the relaxed fractional coordinates put every atom within 0.03 Å of its measured place."], "notes_on_the_results": {"notes": ["Relaxed Co₂B: space group I4/mcm, 6 atoms in the primitive cell, 8.93 Å³ per atom, 7.98 g/cm³", "Neighbours: Co has 4 B at 2.14 Å and 11 Co at 2.39 to 2.74 Å. B has 8 Co at 2.14 Å and 2 B at 2.16 Å.", "Formation energy: −0.221 eV per atom, from ferromagnetic hcp Co (space group P6_3/mmc) and α-rhombohedral B (space group R-3m).", "Magnetism: ferromagnetic, with a net moment of 2.25 μB per formula unit (μ₀M = 0.980 T). The moments within atomic spheres, whose radii are about 0.4 of each atom's shortest bond and so grow with it, are Co 1.17, B −0.06 μB.", "This is the lowest state found from 11 collinear starts. On the structure relaxed from parallel spins, rougher runs with fewer k-points give the states these energies in meV per Co, by the share of Co–Co pairs that are opposed: parallel, 0; none at 2.39 Å, half at 2.44 Å and half at 2.62 Å, +46; none at 2.39 Å, half at 2.44 Å and none at 2.62 Å, +52; none at 2.39 Å, none at 2.44 Å and all at 2.62 Å (0.8 μB on Co), +68; all at 2.39 Å, none at 2.44 Å and half at 2.62 Å (0.9 μB on Co), +77. With each relaxed and with the full k-points, the best other state lies 35 meV per Co higher. The list leaves out further states, from +84 up.", "Band gap (RPBE): none, so it is a metal. The density of states at the Fermi level, averaged over about 0.1 eV, is 0.88 per eV per atom. Its spin polarisation is 42%, in favour of the minority spin."]}, "run_times": {"this_calculation": ["RPBE single point, 11 runs: from 7 s (6 atoms, 192 k-points, spin-polarised) to 26 s (12 atoms, 288 k-points, spin-polarised, light settings) on 4 vCPUs (Intel Xeon), summing to 2.9 min.", "RPBE single point (12 atoms, 864 k-points, spin-polarised): 6 s on 16 vCPUs (AMD EPYC).", "RPBE relaxation (6 atoms, 9×9×9 k-mesh, spin-polarised, 7 steps): 21 s on 4 vCPUs (Intel Xeon).", "RPBE relaxation (12 atoms, 360 k-points, spin-polarised, 8 steps): 6 s on 16 vCPUs (AMD EPYC).", "RPBE single point, 2 runs (spin-polarised, light settings): 82 s (6 atoms, 576 k-points) and 3.4 min (12 atoms, 288 k-points) on 4 vCPUs (Intel Xeon).", "RPBE single point (6 atoms, 576 k-points, spin-polarised, light settings): 19 s on 16 vCPUs (AMD EPYC).", "RPBE relaxation (12 atoms, 360 k-points, spin-polarised, 8 steps): 32 s on 16 vCPUs (AMD EPYC).", "RPBE single point with band energies (6 atoms, 12×12×12 k-mesh, bands at 349 k-points, spin-polarised): 23 s on 4 vCPUs (Intel Xeon).", "Together these used 50 vCPU-minutes."]}}